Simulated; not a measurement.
{"formula": "HgCd3S4", "space_group": "Pmn2_1", "property": "Seebeck coefficient against doping and temperature", "of": {"carriers": "holes"}, "method": {"name": "Boltzmann equation at a constant relaxation time, on r²SCAN's bands with spin–orbit coupling and without rVV10", "program": "The DFT code and BoltzTraP2 26.3.1", "known_error": "In our only tests with gaps over 1 eV in r²SCAN, on three oxides and TiCoSb, whose gaps reach 2.2 eV, it fell short of all 14 measured coefficients, typically by a third. Our checks add no k-points between the lines that a note describes, so a value can occasionally be off by several times what they show, above all where many bands cross near an edge, as in a supercell."}, "notes": ["Each mass is that of one parabolic band with as many holes and the same conductivity or Seebeck coefficient.", "The values without an axis are for grains of all orientations side by side.", "While one sign of carrier conducts, the coefficient depends on how the relaxation time changes with energy, and not on its length. The second set of values has scattering in proportion to the density of states, which in doped crystals missed measurements by more, nearly always falling short, and sometimes had the wrong sign.", "Doping only moves the Fermi level in the static crystal's bands, which is crude at 10²¹ per cm³. Phonon drag and polarons are left out, and whether the crystal can be so doped or so heated isn't calculated.", "The remaining notes are on the crystal's structure and ground state.", "Without spin–orbit coupling, a narrow gap in r²SCAN+rVV10 of a compound of Sb, Te, Hg or Tl can be too wide as well as too narrow."], "caution": "Some of these results are doubtful; see the notes after them.", "structure": {"cell": {"a": 8.297, "b": 7.186, "c": 6.758}, "sites": [["Hg", "2a", 0, 0.1666, 0], ["Cd", "2a", 0, 0.8337, 0.4994], ["Cd", "4b", 0.2501, 0.3333, 0.4993], ["S", "2a", 0, 0.1667, 0.3787], ["S", "2a", 0, 0.8311, 0.8747], ["S", "4b", 0.2483, 0.6657, 0.3747]], "relaxed_in": "r²SCAN+rVV10", "starting_structure": "a calculated one from the Alexandria database"}, "values": {"net_doping_per_cm3": [1e+18, 1e+19, 1e+20, 1e+21], "seebeck_coefficient_microvolt_per_K": {"300 K": [570, 373, 191, 64], "600 K": [674, 476, 282, 115], "900 K": [720, 531, 334, 152]}, "seebeck_coefficient_with_scattering_by_density_of_states_microvolt_per_K": {"300 K": [511, 315, 136, 40], "600 K": [612, 415, 225, 77], "900 K": [342, 468, 278, 107]}, "seebeck_coefficient_by_axis_microvolt_per_K": {"a": {"300 K": [564, 367, 185, 62], "600 K": [668, 470, 277, 111], "900 K": [715, 525, 329, 147]}, "b": {"300 K": [564, 368, 185, 62], "600 K": [669, 471, 278, 113], "900 K": [716, 526, 330, 149]}, "c": {"300 K": [586, 390, 205, 67], "600 K": [687, 489, 294, 121], "900 K": [730, 541, 344, 159]}}, "conductivity_over_relaxation_time_1e18_per_ohm_m_s": {"300 K": [0.025, 0.25, 2.4, 23], "600 K": [0.024, 0.24, 2.3, 23], "900 K": [0.023, 0.23, 2.3, 22]}, "conductivity_over_relaxation_time_by_axis_1e18_per_ohm_m_s": {"a": {"300 K": [0.027, 0.27, 2.6, 24], "600 K": [0.025, 0.25, 2.4, 23], "900 K": [0.023, 0.23, 2.3, 22]}, "b": {"300 K": [0.027, 0.27, 2.6, 23], "600 K": [0.025, 0.25, 2.4, 23], "900 K": [0.023, 0.23, 2.3, 22]}, "c": {"300 K": [0.02, 0.2, 2.0, 23], "600 K": [0.021, 0.21, 2.2, 22], "900 K": [0.022, 0.22, 2.2, 22]}}, "undoped_seebeck_coefficient_microvolt_per_K": {"600 K": -749, "900 K": -488}, "undoped_seebeck_coefficient_with_scattering_by_density_of_states_microvolt_per_K": {"600 K": -963, "900 K": -632}, "undoped_seebeck_coefficient_by_axis_microvolt_per_K": {"a": {"600 K": -733, "900 K": -481}, "b": {"600 K": -730, "900 K": -477}, "c": {"600 K": -783, "900 K": -504}}, "undoped_conductivity_over_relaxation_time_1e18_per_ohm_m_s": {"600 K": 6.1e-05, "900 K": 0.005}, "undoped_conductivity_over_relaxation_time_by_axis_1e18_per_ohm_m_s": {"a": {"600 K": 6.1e-05, "900 K": 0.0049}, "b": {"600 K": 6e-05, "900 K": 0.0048}, "c": {"600 K": 6.3e-05, "900 K": 0.0052}}, "undoped_carriers_of_each_sign_per_cm3": {"600 K": 300000000000000.0, "900 K": 2.6e+16}, "fermi_level_below_the_valence_band_top_eV": {"300 K": [-0.1, -0.04, 0.03, 0.18], "600 K": [-0.27, -0.15, -0.02, 0.17], "900 K": [-0.46, -0.28, -0.09, 0.14]}, "conductivity_mass_in_electron_masses": {"300 K": [1.1, 1.1, 1.2, 1.2], "600 K": [1.2, 1.2, 1.2, 1.2], "900 K": [1.2, 1.2, 1.2, 1.3]}, "seebeck_mass_in_electron_masses": {"300 K": [1.8, 1.8, 1.9, 2.2], "600 K": [2.0, 2.0, 2.1, 2.1], "900 K": [2.1, 2.1, 2.1, 2.1]}, "highest_power_factor_over_relaxation_time_1e10_W_per_m_K2_s": {"300 K": 11, "600 K": 30, "900 K": 50}, "doping_at_that_power_factor_per_cm3": {"300 K": 4e+20, "600 K": 8e+20, "900 K": 1e+21}, "seebeck_coefficient_at_that_power_factor_microvolt_per_K": {"300 K": 105, "600 K": 132, "900 K": 152}, "gap_of_these_bands_eV": 1.18}, "ground_state": {"method": "r²SCAN+rVV10", "program": "dft", "energy_above_hull_meV_per_atom": 13, "magnetic_order": "none"}, "notes_on_the_results": {"notes": ["The bands have a gap of 1.18 eV, against a gap of 1.18 eV without spin–orbit coupling.", "Within 0.3 eV of their top, the valence bands have maxima at Γ (one valley, shared by 2 bands) and at Γ (one valley, 0.06 eV lower).", "The sums count the calculated bands' states within 1.2 eV of the band edges, with BoltzTraP2's limit on the Fermi function's argument (fd._FD_XMAX) set to 60. For the second set, our script finds the mean squared velocity at each energy in bins of 0.005 meV, on up to eight randomly shifted k-meshes.", "BoltzTraP2 interpolated the bands from 433 k-points that symmetry leaves distinct, and misses further points near the edges by about 1 meV. The crystal's lattice planes lie up to 8.3 Å apart, so each k-point near a band edge was put on a line of 12 across the zone, at right angles to those planes. As a check, the sums were repeated with lines of half as many, and with a Fourier series that is smoother from one line to the next, each time with other random shifts. That changes the given tables of Seebeck coefficients and conductivities by 5% or less, with a coefficient's size taken as at least 86 μV/K and at most 500.", "At 900 K and light doping, the undoped crystal's own electrons and holes shrink the second set's values. Those values then hang on the gap.", "The undoped values hang on the gap, and the coefficient above all on the assumption that electrons and holes have the same relaxation time. At 600 and 900 K they hold only for a perfect crystal, since a real one's defects can outnumber so few carriers. At 300 K so few carriers cross the gap that they aren't given.", "The highest power factor is sought among the dopings of 10¹⁷ to 10²¹ per cm³ that give the coefficient the carriers' own sign, and leave the Fermi level within 0.5 eV of the gap. At 900 K it is still rising at one of those limits."]}, "run_times": {"this_property": ["r²SCAN single point, 2 runs (16 atoms): 23 s (36 k-points) and 44 s (96 k-points) on 4 vCPUs (AMD EPYC).", "r²SCAN single point with band energies (16 atoms, 36 k-points, bands at 72 k-points): 20 s on 16 vCPUs (AMD EPYC).", "r²SCAN single point with band energies (16 atoms, 36 k-points, bands at 5 k-points): 28 s on 4 vCPUs (AMD EPYC).", "r²SCAN+SOC single point with band energies, 4 runs (16 atoms, 36 k-points): from 40 s (bands at 26 k-points) to 92 s (bands at 67 k-points) on 16 vCPUs (AMD EPYC), summing to 3.8 min.", "r²SCAN+SOC single point with band energies, 2 runs (16 atoms, 36 k-points): 5.8 min (bands at 154 k-points) and 6.0 min (bands at 153 k-points) on 16 vCPUs (Intel Xeon).", "BoltzTraP2, band interpolation and Boltzmann transport, 3 runs (16 atoms, 20 bands): from 12 s to 23 s (both of those: 433 irreducible k-points) on 4 vCPUs (AMD EPYC), summing to 53 s.", "BoltzTraP2, band interpolation and search for valleys (16 atoms, 20 bands, 132 irreducible k-points): 6 s on 4 vCPUs (AMD EPYC).", "Together these used 4.4 vCPU-hours."]}}